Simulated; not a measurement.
{"formula": "Y3InP", "space_group": "Pnma", "property": "electric field gradients and quadrupole couplings", "method": {"name": "r²SCAN+rVV10", "program": "dft", "known_error": "In our tests on 74 crystals, none a known magnet or with a U, 83 quadrupole couplings lay typically 10% from the measured ones, but small ones can be far off, and in four salts with nearly degenerate d orbitals Fe's Mössbauer splittings were mostly 1.6 to 3 times too large."}, "notes": ["The gradients are for atoms at rest. Vzz is the tensor's principal value of largest size. A coupling is the size of eQVzz/h, for the isotope's tabulated quadrupole moment Q (Stone, IAEA, INDC(NDS)-0833, 2021). A site's number counts its element's sites in the structure's order.", "Spin–orbit coupling is left out, which can move the gradients at and beside In. In our tests it moved some heavy elements' by next to nothing, and Bi's in Bi₂Se₃ by over half.", "The gradients are those of the magnetic state, whose order, uneven filling of the orbitals or slight distortion can give a site a gradient or an asymmetry that the structure's symmetry forbids. Where it makes a site's atoms differ, the largest is given. An NQR line leaves out the hyperfine field of that order, which would split it.", "The remaining notes are on the crystal's structure and ground state.", "r²SCAN+rVV10 can give a metal moments that are too large, or that the real one lacks, and can choose the wrong order."], "caution": "Some of these results are doubtful; see the notes after them.", "structure": {"cell": {"a": 8.991, "b": 3.993, "c": 14.954}, "sites": [["Y", "4c", 0.0296, 0.25, 0.1108], ["Y", "4c", 0.1646, 0.25, 0.5108], ["Y", "4c", 0.2966, 0.25, 0.7843], ["In", "4c", 0.4248, 0.25, 0.1723], ["P", "4c", 0.1604, 0.25, 0.9441]], "relaxed_in": "r²SCAN+rVV10", "starting_structure": "a calculated one from the Alexandria database"}, "values": {"sites": {"Y1": {"Vzz_1e21_V_per_m2": -2.08, "asymmetry": 0.58}, "Y2": {"Vzz_1e21_V_per_m2": 5.83, "asymmetry": 0.24}, "Y3": {"Vzz_1e21_V_per_m2": 2.88, "asymmetry": 0.78}, "In": {"Vzz_1e21_V_per_m2": 14.5, "asymmetry": 0.27, "Vzz_axis": "along b", "isotope": "115In", "quadrupole_coupling_size_MHz": 271, "highest_NQR_line_MHz": 44.9}, "P": {"Vzz_1e21_V_per_m2": 0.9, "asymmetry": 0.11}}}, "ground_state": {"method": "r²SCAN+rVV10", "program": "dft", "energy_above_hull_meV_per_atom": 20, "magnetic_order": "ferromagnetic", "kind_of_order_is_decided_in_this_method": false}, "notes_on_the_results": {"notes": ["By Löwdin's projections, In's p orbital along the axis of Vzz holds 0.76 electrons, and the two across it 1.01 each on average. These counts move charge from anions to cations, so they compare only between sites with like neighbours, and to about 0.03 electron. In our tests such counts followed large changes of a gradient, but not always those of about 10%.", "At Y1, Y2, Y3 and P, a coarser mesh of k-points may change the gradient by up to a quarter, or by 0.04 × 10²¹ V/m² where it is small.", "The remaining notes are on the crystal's structure and ground state.", "The magnetic order is undecided, since a rougher run with opposed spins, which are slight within the atomic spheres, ended near or below parallel spins and wasn't followed up."]}, "run_times": {"this_property": ["r²SCAN+rVV10 single point with electric field gradients, 2 runs (20 atoms, spin-polarised): 90 s (180 k-points) and 94 s (330 k-points) on 16 vCPUs (AMD EPYC).", "r²SCAN+rVV10 single point (20 atoms, 180 k-points, spin-polarised): 92 s on 16 vCPUs (AMD EPYC).", "Together these used 74 vCPU-minutes."]}}